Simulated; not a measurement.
{"formula": "CrCo5Ir6", "space_group": "Immm", "property": "Bader charges", "method": {"name": "r²SCAN, with Bader's analysis of the density", "program": "our DFT code", "known_error": "In our tests on over 100 crystals, our DFT code's and VASP's mean charges of an element differed by 0.01 e in the median, and by about 0.3 e at most, in perchlorates, where our DFT code's match a calculation with all the electrons."}, "notes": ["Sites are numbered by element in the order of the structure's list, and are given only where an element's atoms differ by 0.05 e or more.", "A Bader charge is not an oxidation state: in a salt it's usually smaller, and in an alloy it also counts how the atoms share the space.", "Our own script averages the atoms' charges, and gives any maximum of the density on a bond between two like atoms of a non-metal or metalloid to those atoms.", "Electrons between the atoms, as in an electride, count as an atom's unless the density has a maximum there.", "The values leave out spin–orbit coupling.", "The remaining notes are on the crystal's structure and ground state.", "r²SCAN puts the magnetic metals Cr, Fe and Co too low in energy beside many of their compounds, so one that has been made can seem unstable, most of all where that element is among its competing phases.", "r²SCAN can give a metal moments that are too large, or that the real one lacks, and can choose the wrong order."], "values": {"mean_charges_e": {"Cr": 1.05, "Co": 0.46, "Ir": -0.56}, "charges_of_unlike_sites_e": {"Co1": 0.5, "Co2": 0.44, "Co3": 0.45}, "mean_basin_volumes_Å3": {"Cr": 8.9, "Co": 9.7, "Ir": 16.2}}, "structure": {"cell": {"a": 3.8, "b": 7.192, "c": 11.326}, "sites": [["Cr", "2a", 0, 0, 0], ["Co", "2d", 0.5, 0, 0.5], ["Co", "4i", 0, 0, 0.3327], ["Co", "4j", 0.5, 0, 0.1679], ["Ir", "4h", 0, 0.2483, 0.5], ["Ir", "8l", 0, 0.2499, 0.1671]], "relaxed_in": "r²SCAN", "starting_structure": "a calculated one from the Alexandria database"}, "ground_state": {"method": "r²SCAN", "program": "our DFT code", "energy_above_hull_meV_per_atom": 103, "magnetic_order": "ferrimagnetic"}, "run_times": {"this_property": ["Our DFT code, r²SCAN single point with Bader charges (12 atoms, 540 k-points, spin-polarised): 2.1 min on 16 vCPUs (Intel Xeon)."]}}